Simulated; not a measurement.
{"formula": "LaAlO3", "space_group": "R-3c", "property": "the elastic constants, and the bulk, shear and Young's moduli", "method": {"name": "small strains, starting from the crystal as relaxed in rVV10", "program": "VASP 6.6.1", "run_in": "rVV10", "as_run": ["VASP strained the relaxed crystal, in rVV10."], "in_general": "The cell is strained slightly along each independent direction, its atoms are relaxed, and the elastic constants are read from the stresses, in the ground state's own method and magnetic order. The moduli are Hill's means for a dense polycrystal at 0 K. They say how a perfect crystal gives at first, and nothing of when it yields or breaks. Our DFT code, VASP or ABINIT gives the forces and stresses, and our own scripts fit the constants to them. Outside our DFT code they also relax the atoms, and they correct VASP's stress for its cutoff."}, "notes": ["VASP strained the relaxed crystal, in rVV10."], "structure": {"cell": {"a": 5.435, "c": 13.255}, "sites": [["La", "6a", 0, 0, 0.25], ["Al", "6b", 0, 0, 0], ["O", "18e", 0.4656, 0, 0.25]], "relaxed_in": "rVV10", "starting_structure": "a measured one from the Crystallography Open Database"}, "values": {"bulk_modulus_in_GPa": 183, "shear_modulus_in_GPa": 96, "Young's_modulus_in_GPa": 245}, "notes_on_the_results": {"notes": ["Elastic constants in GPa (atoms relaxed under strains of about 1%, x along a and y in the plane of a and b): C₁₁ = 320, C₁₂ = 131, C₁₃ = 95.0, C₃₃ = 365, C₄₄ = 109, C₁₄ = 49.8.", "A polycrystal, by Hill's mean: bulk modulus 183 GPa, shear modulus 96.2 GPa, Young's modulus 245 GPa, Poisson's ratio 0.28."]}, "run_times": {"this_calculation": ["The learned potential PET-OMat, finite-difference Hessian to precondition DFT's relaxation, 5 runs (10 atoms): 8 to 16 s each on 4 vCPUs (AMD EPYC), summing to 69 s.", "VASP, rVV10 relaxation in a fixed cell for the elastic constants, 5 runs (10 atoms, 196 k-points): from 1.7 min (2 steps) to 27 min (16 steps) on 16 vCPUs (AMD EPYC), summing to 50 min.", "Together these used 13 vCPU-hours."]}}